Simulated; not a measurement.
{"formula": "Ti3VRh2", "space_group": "Cmmm", "property": "electric field gradients and quadrupole couplings", "method": {"name": "r²SCAN", "program": "dft", "known_error": "In our tests on 74 crystals, none a known magnet or with a U, 83 quadrupole couplings lay typically 10% from the measured ones, but small ones can be far off, and in four salts with nearly degenerate d orbitals Fe's Mössbauer splittings were mostly 1.6 to 3 times too large."}, "notes": ["The gradients are for atoms at rest. Vzz is the tensor's principal value of largest size. A coupling is the size of eQVzz/h, for the isotope's tabulated quadrupole moment Q (Stone, IAEA, INDC(NDS)-0833, 2021). A site's number counts its element's sites in the structure's order.", "The remaining notes are on the crystal's structure and ground state.", "A non-collinear magnetic order, of which none was calculated, may be lower.", "r²SCAN can give a metal moments that are too large, or that the real one lacks, and can choose the wrong order."], "caution": "Some of these results are doubtful; see the notes after them.", "structure": {"cell": {"a": 4.399, "b": 13.145, "c": 3.049}, "sites": [["Ti", "2a", 0, 0, 0], ["Ti", "4i", 0, 0.3355, 0], ["V", "2c", 0.5, 0, 0.5], ["Rh", "4j", 0, 0.1676, 0.5]], "relaxed_in": "r²SCAN", "starting_structure": "a guess, made by putting other elements into another crystal's structure, and relaxing or resizing it with learned potentials"}, "values": {"sites": {"Ti1": {"Vzz_1e21_V_per_m2": 1.12, "asymmetry": 0.06, "isotope": "49Ti", "quadrupole_coupling_size_MHz": 6.66, "highest_NQR_line_MHz": 1.43}, "Ti2": {"Vzz_1e21_V_per_m2": -0.65, "asymmetry": 0.06, "isotope": "49Ti", "quadrupole_coupling_size_MHz": 3.9, "highest_NQR_line_MHz": 0.836}, "V": {"Vzz_1e21_V_per_m2": -4.45, "asymmetry": 0.02, "Vzz_axis": "along c", "isotope": "51V", "quadrupole_coupling_size_MHz": 5.59, "highest_NQR_line_MHz": 1.2}, "Rh": {"Vzz_1e21_V_per_m2": 3.67, "asymmetry": 0.13}}}, "ground_state": {"method": "r²SCAN", "program": "dft", "energy_above_hull_meV_per_atom": 2, "magnetic_order": "antiferromagnetic"}, "notes_on_the_results": {"notes": ["By Löwdin's projections, V's d orbitals hold 4.08 electrons, and dxy + dx²−y² − (dxz + dyz)/2 − dz² is +0.07, with z along the axis of Vzz. These counts move charge from anions to cations, so they compare only between sites with like neighbours, and to about 0.03 electron. A positive imbalance makes Vzz more positive, but uneven p orbitals, which aren't counted, often outweigh it.", "At Ti1, Ti2 and Rh, a coarser mesh of k-points may change the gradient by up to a quarter, or by 0.04 × 10²¹ V/m² where it is small.", "The gradients are those of the magnetic state, whose order, uneven filling of the orbitals or slight distortion can give a site a gradient or an asymmetry that the structure's symmetry forbids. Where it makes a site's atoms differ, the largest is given. Vzz runs from −0.61 to +1.12 at Ti1 and from −0.65 to −0.28 at Ti2. An NQR line leaves out the hyperfine field of that order, which would split it.", "The remaining notes are on the crystal's structure and ground state.", "In its magnetic order, a distortion shifts atoms by up to 0.02 Å, which is averaged out in the structure that is given."]}, "run_times": {"this_property": ["r²SCAN single point with electric field gradients, 2 runs (24 atoms, spin-polarised): 83 s (288 k-points) and 2.8 min (576 k-points) on 16 vCPUs (AMD EPYC).", "r²SCAN single point (24 atoms, 288 k-points, spin-polarised): 2.3 min on 16 vCPUs (AMD EPYC).", "Together these used 1.7 vCPU-hours."]}}